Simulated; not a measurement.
{"formula": "NbTe2", "space_group": "P6_3/mmc", "property": "electric field gradients and quadrupole couplings", "method": {"name": "r²SCAN+rVV10", "program": "dft", "known_error": "In our tests on 74 crystals, none a known magnet or with a U, 83 quadrupole couplings lay typically 10% from the measured ones, but small ones can be far off, and in four salts with nearly degenerate d orbitals Fe's Mössbauer splittings were mostly 1.6 to 3 times too large."}, "notes": ["The gradients are for atoms at rest. Vzz is the tensor's principal value of largest size. A coupling is the size of eQVzz/h, for the isotope's tabulated quadrupole moment Q (Stone, IAEA, INDC(NDS)-0833, 2021).", "Spin–orbit coupling is left out, which can move the gradients at and beside Te. In our tests it moved some heavy elements' by next to nothing, and Bi's in Bi₂Se₃ by over half.", "The gradients are those of the magnetic state, whose order, uneven filling of the orbitals or slight distortion can give a site a gradient or an asymmetry that the structure's symmetry forbids. Where it makes a site's atoms differ, the largest is given. An NQR line leaves out the hyperfine field of that order, which would split it.", "The remaining notes are on the crystal's structure and ground state.", "r²SCAN+rVV10 can give a metal moments that are too large, or that the real one lacks, and can choose the wrong order."], "caution": "Some of these results are doubtful; see the notes after them.", "values": {"sites": {"Nb": {"Vzz_1e21_V_per_m2": -7.93, "asymmetry": 0.0, "Vzz_axis": "along c", "isotope": "93Nb", "quadrupole_coupling_size_MHz": 61.3, "highest_NQR_line_MHz": 10.2}, "Te": {"Vzz_1e21_V_per_m2": -11.3, "asymmetry": 0.0}}}, "structure": {"cell": {"a": 3.702, "c": 14.075}, "sites": [["Nb", "2c", "1/3", "2/3", 0.25], ["Te", "4f", "1/3", "2/3", 0.6204]], "relaxed_in": "r²SCAN+rVV10", "starting_structure": "a guess, made by putting other elements into another crystal's structure, and relaxing or resizing it with learned potentials"}, "ground_state": {"method": "r²SCAN+rVV10", "program": "dft", "energy_above_hull_meV_per_atom": 0, "magnetic_order": "ferromagnetic", "kind_of_order_is_decided_in_this_method": false}, "notes_on_the_results": {"notes": ["By Löwdin's projections, Nb's d orbitals hold 4.27 electrons, and dxy + dx²−y² − (dxz + dyz)/2 − dz² is −0.09, with z along the axis of Vzz. These counts move charge from anions to cations, so they compare only between sites with like neighbours, and to about 0.03 electron. A positive imbalance makes Vzz more positive, but uneven p orbitals, which aren't counted, often outweigh it.", "At Te, a coarser mesh of k-points may change the gradient by up to a quarter, or by 0.04 × 10²¹ V/m² where it is small.", "The remaining notes are on the crystal's structure and ground state.", "The magnetic order is undecided, since the lowest states are too close to rank with confidence."]}, "run_times": {"this_property": ["r²SCAN+rVV10 single point with electric field gradients, 2 runs (6 atoms, spin-polarised): 34 s (1,445 k-points) and 41 s (2,904 k-points) on 16 vCPUs.", "r²SCAN+rVV10 single point (6 atoms, 676 k-points, spin-polarised): 70 s on 4 vCPUs (Intel Xeon).", "Together these used 25 vCPU-minutes."]}}